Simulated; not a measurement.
{"formula": "BiCu2O2(PO4)", "space_group": "Pnma", "property": "orbital make-up of the electronic states", "method": {"name": "r²SCAN+U (U = 3 eV on Cu), with Löwdin's projections of the states", "program": "our DFT code", "known_error": "In our tests on eleven compounds of Cr to Ni, VASP's U, which acts on other orbitals than our DFT code's, gave the d states 1 to 9 points more of the valence edge, in one made the lowest empty state another band's, and moved the d states' centre up by up to 0.4 eV and the anion's p down by up to 0.6 in the five where those were compared, while another choice of orbitals often changes a share by 10 to 60% of itself."}, "notes": ["Our DFT code projects the states on free atoms' orbitals, made orthogonal by Löwdin's method, and our own script averages over energy, so counts and shares are approximate.", "A shell's centre is the mean energy of the middle 80% of its filled states, over all its element's atoms, and its marks are the means around their 10% and 90% points. Its count includes its share of the bonds, so a formally empty shell has one too.", "What a shell has below the lowest energy that is counted, as in the 2s bands of N, O and F, is left out, so its count can be short.", "Energies are from the valence-band top, and states are counted down to −12 eV, or −17 for Bi 6s. A shell may have gaps between its marks, so its centre is a mean and needn't be a level. Weight in a distant band can pull a mark far out, and the centre too.", "The U lowers the filled states of the shell that it acts on and raises the empty ones, so these figures depend on its size.", "The shares of the highest filled and the lowest empty state are means over any states that are degenerate with them. Those within 0.3 eV can differ, since a flatter band nearby can outweigh that state.", "The rest of the states lies in shells that aren't named, such as most elements' outer s, or in no orbital, as between the atoms. Most metals' empty p shells aren't projected on, so their neighbours' counts and shares take in part of that weight.", "These states are calculated without spin–orbit coupling, which would split Bi 6p.", "The remaining notes are on the crystal's structure and ground state.", "In our tests on ten oxides and oxychlorides of divalent Cu, the gap in r²SCAN with a U missed measured ones by 0.4 eV on average, and was from 1.0 too narrow to 0.4 too wide.", "r²SCAN+U can choose the wrong magnetic order, or give one to a crystal that really has none.", "Where Cu is beyond divalent, the gap and the moments can be false: r²SCAN with a U gave both to LaCuO₃, whose films are paramagnetic metals (Wang et al., arXiv:2504.07369, 2025)."], "caution": "The crystal's structure or ground state is in some doubt; see the notes after the results.", "structure": {"cell": {"a": 11.819, "b": 5.17, "c": 7.818}, "sites": [["Bi", "4c", 0.1089, 0.25, 0.0247], ["Cu", "4c", 0.4116, 0.25, 0.1851], ["Cu", "4c", 0.4307, 0.25, 0.8175], ["P", "4c", 0.1977, 0.25, 0.4622], ["O", "4c", 0.2333, 0.25, 0.2739], ["O", "4c", 0.3002, 0.25, 0.579], ["O", "8d", 0.0059, 0.5039, 0.8235], ["O", "8d", 0.1239, 0.0031, 0.4933]], "relaxed_in": "r²SCAN+U (U = 3 eV on Cu)", "starting_structure": "a measured one from the Crystallography Open Database"}, "values": {"filled_shells": {"Bi 6s": {"electrons_per_atom": 1.8, "centre_eV": -8.08, "lower_mark_eV": -9.9, "upper_mark_eV": -1.2}, "Bi 6p": {"electrons_per_atom": 1.3, "centre_eV": -3.47, "lower_mark_eV": -6.0, "upper_mark_eV": -0.8}, "Cu 3d": {"electrons_per_atom": 9.2, "centre_eV": -3.28, "lower_mark_eV": -5.5, "upper_mark_eV": -1.4}, "P 3p": {"electrons_per_atom": 1.1, "centre_eV": -5.52, "lower_mark_eV": -7.2, "upper_mark_eV": -2.7}, "O 2p": {"electrons_per_atom": 5.1, "centre_eV": -3.18, "lower_mark_eV": -6.8, "upper_mark_eV": -0.8}}, "shares_within_0.3_eV_of_the_valence_band_top_percent": {"O 2p": 72, "Cu 3d": 17, "Bi 6s": 5, "Bi 6p": 4, "the rest": 3}, "shares_within_0.3_eV_of_the_conduction_band_bottom_percent": {"Cu 3d": 69, "O 2p": 24, "Bi 6p": 2, "the rest": 6}, "shares_of_the_highest_filled_state_percent": {"O 2p": 78, "Cu 3d": 19, "the rest": 2}, "shares_of_the_lowest_empty_state_percent": {"Cu 3d": 69, "O 2p": 21, "Bi 6p": 3, "P 3p": 1, "the rest": 6}}, "ground_state": {"method": "r²SCAN+U", "program": "our DFT code", "energy_above_hull_meV_per_atom": 12, "magnetic_order": "antiferromagnetic"}, "notes_on_the_results": {"notes": ["The remaining notes are on the crystal's structure and ground state.", "In its magnetic order, a distortion shifts atoms by up to 0.01 Å, which is averaged out in the structure that is given.", "The electrons with a U may settle in several states, and this is the lowest that a search found in this cell."]}, "run_times": {"this_property": ["Our DFT code, r²SCAN+U single point with density of states (80 atoms, 36 k-points, 210-point k-mesh for the density of states, spin-polarised): 8.9 min on 16 vCPUs (AMD EPYC)."]}}